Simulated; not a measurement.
{"formula": "CuMn3O8", "space_group": "R-3m", "property": "magnetocrystalline anisotropy and orbital moments", "method": {"name": "r²SCAN with spin–orbit coupling, by second variation with a local stand-in for r²SCAN's exchange–correlation kernel in the spins' response", "program": "dft", "known_error": "On 20 ferromagnetic metals in our tests, given their measured structures and orders, it had the measured easy direction for 15 and the anisotropy constant within a factor of two for 10, but another order can reverse its sign."}, "notes": ["These values belong to the calculated collinear order, which may well not be the real one, and another order would have others.", "The finest k-mesh has 2,744 points, with 78 empty bands and a smearing of 0.1 eV.", "In the calculated order, spins are opposed in all of the Cu–Mn pairs at 2.86 Å and in none of the Mn–Mn pairs at 2.86 Å. The real crystal's pattern can be another.", "An element's sites are numbered as they come in the structure.", "The remaining notes are on the crystal's structure and ground state.", "r²SCAN+U+rVV10 can choose the wrong magnetic order, or give one to a crystal that really has none."], "caution": "The crystal's structure or ground state is in some doubt; see the notes after the results.", "structure": {"cell": {"a": 5.73, "c": 13.105}, "sites": [["Cu", "3a", 0, 0, 0], ["Mn", "9e", 0.5, 0, 0], ["O", "6c", 0, 0, 0.2608], ["O", "18h", 0.1642, 0.8358, 0.5941]], "relaxed_in": "r²SCAN+U+rVV10 (U = 3 eV on Cu and 1.7 eV on Mn)", "starting_structure": "a calculated one from the Alexandria database"}, "values": {"anisotropy_constant_MJ_per_m3": null}, "ground_state": {"method": "r²SCAN+U+rVV10", "program": "dft", "energy_above_hull_meV_per_atom": 187, "magnetic_order": "ferrimagnetic", "kind_of_order_is_decided_in_this_method": false}, "notes_on_the_results": {"notes": ["None of the figures below is given as a value, since it is an oxide or a halide that comes out as a metal, which is often false and then spoils the anisotropy.", "Spin–orbit coupling is added to the collinear state by second variation. In r²SCAN the spin moments within atomic spheres are Cu −0.45, Mn 2.55, O2 −0.06 μB. This calculation leaves out the U, so its moments and gap differ from the ground state's. The net spin moment gives μ₀M = 0.75 T. The magnetic atoms are taken to be those of Cu and Mn.", "The easy axis comes out as c. Spins at right angles to it, along a, cost 0.159 meV per magnetic atom more, so K = 0.82 MJ/m³, to within about 0.02 from the k-points and their smearing.", "Orbital moments within atomic spheres, in second variation, with the spins along c and then along a, and positive where parallel to the atom's spin: Cu 0.022 and 0.023; Mn −0.015 and −0.012; O2 −0.003 and −0.002 μB.", "The remaining notes are on the crystal's structure and ground state.", "The magnetic order is undecided, since the lowest states are too close to rank with confidence.", "The Cu ions lie on a symmetry axis and, by a rough count from the net moment, may have their d level partly filled, and no run started from a Jahn–Teller distortion that alternates from ion to ion. So r²SCAN+U+rVV10 could have missed a gap that needs such a distortion, or an order of the orbitals or charges.", "The crystal comes out as a metal with its U, which suits insulators: a U favours moments, and an order of charges or orbitals that would open a gap can be missed."]}, "run_times": {"this_property": ["r²SCAN single point with force-theorem magnetic anisotropy, 2 runs (12 atoms, 7×7×7 k-mesh, spin-polarised): 28 s and 68 s (14×14×14 k-mesh for the non-self-consistent bands) on 16 vCPUs (AMD EPYC).", "pymatgen, Ewald sums of magnetic dipoles: 2 s on 4 vCPUs (AMD EPYC).", "Together these used 26 vCPU-minutes."]}}